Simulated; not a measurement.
{"formula": "Ti2C", "space_group": "Pnma", "property": "plasma frequency and Fermi velocity", "method": {"name": "r²SCAN", "program": "Our DFT code and BoltzTraP2 26.3.1", "known_error": "In our tests on 28 metals, its plasma frequencies missed the measured ones by 13% in the median and were mostly too high, most of all in the magnets Fe and FeSn, at 1.7 and 2.6 times the measured."}, "notes": ["BoltzTraP2 interpolated the bands from 231 irreducible k-points. The sums over the Fermi surface are at 300 K, without spin–orbit coupling. The plasma frequency is Drude's, unscreened. All electrons are taken to have one mean free path λ, which isn't calculated. Correlations that make electrons heavier are left out."], "caution": "The crystal's structure or ground state is in some doubt; see the notes after the results.", "values": {"plasma_frequency_eV": 3.05, "rms_fermi_velocity_1e5_m_per_s": 2.66, "resistivity_times_mean_free_path_1e-16_ohm_m2": 15.0, "lowest_plasma_frequency_eV": 2.53, "highest_plasma_frequency_eV": 3.84, "resistivity_times_mean_free_path_along_best_axis_1e-16_ohm_m2": 9.97, "resistivity_times_mean_free_path_along_worst_axis_1e-16_ohm_m2": 23.0}, "structure": {"cell": {"a": 10.123, "b": 3.132, "c": 5.014}, "sites": [["Ti", "4c", 0.0204, 0.25, 0.2405], ["Ti", "4c", 0.2268, 0.25, 0.8519], ["C", "4c", 0.3714, 0.25, 0.552]], "relaxed_in": "r²SCAN", "starting_structure": "a calculated one from the Alexandria database"}, "ground_state": {"method": "r²SCAN", "program": "our DFT code", "energy_above_hull_meV_per_atom": 26, "magnetic_order": "none"}, "repeats": [{"of": "a sum over the Fermi surface", "report": ["Fermi surface at 300 K, on the structure that our DFT code relaxed, by BoltzTraP2 on VASP's bands in r²SCAN without spin–orbit coupling.", "The plasma frequency is 3.84 eV along b, 2.62 along a and 2.53 along c, with a root mean square of 3.05. The root-mean-square velocity is 2.66 × 10⁵ m/s. On its own k-mesh and at 300 K, this sum has 0.67 states per eV and atom at the Fermi level.", "With one mean free path for all electrons, the resistivity times that path is 9.97 × 10⁻¹⁶ Ω m² along b, 17.6 along c and 23.0 along a, with a harmonic mean of 15.0.", "Each run chooses its own uniform k-mesh, which here has 1,280 points, so part of any difference from another run may be the mesh's."], "run_times": {"this_calculation": ["BoltzTraP2, band interpolation and Boltzmann transport, 2 runs (12 atoms, 8 bands): 5 s (96 irreducible k-points) and 6 s (231 irreducible k-points) on 4 vCPUs (AMD EPYC)."]}}], "notes_on_the_results": {"notes": ["The plasma frequency is 3.84 eV along b, 2.62 along a and 2.53 along c, with a root mean square of 3.05. On their own k-mesh, these sums have 0.67 states per eV and atom at the Fermi level.", "The resistivity times λ is 9.97 × 10⁻¹⁶ Ω m² along b, 17.6 along c and 23.0 along a, with a harmonic mean of 15.0.", "The remaining notes are on the crystal's structure and ground state.", "Another structure of this formula, one from the Materials Project in space group Fd-3m, lies 21 meV per atom below the crystal."]}, "run_times": {"this_property": ["Our DFT code, r²SCAN single point with band energies, 3 runs (12 atoms, 288 k-points): from 10 s (bands at 96 k-points) to 16 s (bands at 320 k-points) on 16 vCPUs (AMD EPYC), summing to 40 s.", "BoltzTraP2, band interpolation and Boltzmann transport, 2 runs (12 atoms, 8 bands): 4 s (96 irreducible k-points) and 5 s (231 irreducible k-points) on 4 vCPUs (AMD EPYC).", "Together these used 11 vCPU-minutes."]}}